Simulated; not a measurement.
{"formula": "LiSrB9O15", "space_group": "R3c", "property": "surface energy and band edges", "of": {"face": "(1 1 -2 3)", "terminations": ["O, with O (out of 3 O) at 0.69 Å, BO at 1.26 Å, Sr at 1.37 Å, 2 O (out of 3 O) at 1.46 Å, BO at 1.89 Å, B at 2.01 Å and B2O2 at 2.32 Å beneath it as cut", "O, with O (out of SrO3) at 0.69 Å, BO at 1.28 Å, 2 O (out of 3 O) at 1.44 Å, Li at 1.53 Å, BO at 1.90 Å, B at 1.99 Å and B2O2 at 2.31 Å beneath it as cut"]}, "method": {"name": "r²SCAN on a slab", "program": "dft"}, "notes": ["The cut isn't flat, but goes round some atoms.", "The cut breaks 5.5 Sr–O (2.71 to 2.86 Å), 4.1 B–O (1.47 to 1.48 Å) and 2.7 Li–O (1.98 to 2.47 Å) bonds per nm², besides 4.1 Sr–O (3.39 Å) contacts, for the two new faces together.", "The slab's two sides differ, so its energy and stress are their means, and any pair of numbers is in the order of the terminations.", "The slab is bare and stoichiometric. A learned potential (PET-OMat) chose its cut and starting positions, from which r²SCAN relaxed it, with its middle held.", "The remaining notes are on the crystal's structure and ground state.", "The gap in r²SCAN is typically 20 to 30% too narrow, by our tests."], "caution": "Some of these results are doubtful; see the notes after them.", "values": {"mean_surface_energy_J_per_m2": null, "ionisation_energy_eV": null, "electron_affinity_eV": null}, "structure": {"cell": {"a": 10.623, "c": 17.6}, "sites": [["Li", "6a", 0, 0, 0.0001], ["Sr", "6a", 0, 0, 0.231], ["B", "18b", 0.062, 0.2685, 0.3957], ["B", "18b", 0.1072, 0.3357, 0.7892], ["B", "18b", 0.1251, 0.3954, 0.1828], ["O", "18b", 0.0005, 0.1722, 0.4565], ["O", "18b", 0.0113, 0.2587, 0.1767], ["O", "18b", 0.0845, 0.4054, 0.4033], ["O", "18b", 0.0993, 0.2255, 0.3314], ["O", "18b", 0.2114, 0.4435, 0.2448]], "relaxed_in": "r²SCAN", "starting_structure": "a measured one from the Crystallography Open Database", "slab": {"atoms": 156, "thickness_A": 11.8, "surface_cell": {"a": 8.49, "b": 17.25, "gamma": 96.1}}}, "ground_state": {"method": "r²SCAN", "program": "dft", "energy_above_hull_meV_per_atom": 1, "magnetic_order": "none"}, "notes_on_the_results": {"notes": ["More than 3.5 Å below the face, neighbouring atoms move 2.5 Å against each other as the slab relaxes, so it may no longer be a piece of this crystal. So its figures are unreliable, and none is given as a value."], "on_the_method": {"known_error": "None applies, since it gives no value."}}, "run_times": {"this_property": ["The learned potential PET-OMat, first guess at the structure, which DFT may not use (52 atoms): 16 s on 4 vCPUs (Intel Xeon).", "The learned potential PET-OMat, screening and relaxations of candidate slabs, 7 runs: from 11 s (at most 128 atoms) to 11 min (at most 200 atoms, 4 faces) on 16 vCPUs, summing to 43 min.", "r²SCAN single point, 19 runs: from 15 s (52 atoms, 28 k-points) to 20 min (260 atoms, 28 k-points, cell with vacuum) on 16 vCPUs, summing to 82 min.", "r²SCAN single point, 2 runs (52 atoms): 21 s (3×3×3 k-mesh) and 54 s (24 k-points) on 4 vCPUs (AMD EPYC).", "r²SCAN relaxation in a fixed cell, 4 runs (cell with vacuum): from 57 s (104 atoms, 4 k-points, 7 steps) to 2.5 min (156 atoms, 4 k-points, 10 steps) on 16 vCPUs, summing to 7.3 min.", "r²SCAN single point with band energies (156 atoms, 12 k-points, bands at 17 k-points, cell with vacuum): 4.0 min on 16 vCPUs (AMD EPYC).", "r²SCAN single point with band energies (52 atoms, 3×3×3 k-mesh, bands at 1 k-point): 20 s on 4 vCPUs (AMD EPYC).", "HSE06 single point (52 atoms, 3×3×3 k-mesh): 43 s on 16 vCPUs (AMD EPYC).", "Together these used 37 vCPU-hours.", "These runs were for 5 cuts of its faces together."]}}